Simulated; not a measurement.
{"formula": "Gd2Au5Al10Si2", "space_group": "I4/mmm", "property": "surface energy and work function", "of": {"face": "(1 0 5)", "termination": "Gd, with Al at 0.28 Å beneath it as cut"}, "method": {"name": "r²SCAN on a slab", "program": "dft", "known_error": "In our r²SCAN tests on four faces of Fe and Ni, work functions were 0.25 to 1.0 eV too low, and Fe's mean surface energy matched measurement; other magnets' are untested."}, "notes": ["The slab was started in the crystal's magnetic order, and no other was tried at the face.", "The surface stress is rough: in our test on one face of a metal, it went from 0.8 to 1.9 N/m with the mesh and the thickness.", "The moments are sizes, for each element's outermost atoms, however deep those lie. Each is within a sphere whose radius is about 0.4 of its atom's shortest bond, so a change in that bond at the face changes the value by that alone.", "The slab is bare and stoichiometric. A learned potential (PET-OMat, with Tb for Gd) chose its cut and starting positions, from which r²SCAN relaxed it. A reconstruction may have been missed, and no other thickness was tried.", "The values leave out spin–orbit coupling.", "The remaining notes are on the crystal's structure and ground state.", "r²SCAN can choose the wrong magnetic order in a metal."], "caution": "The crystal's structure or ground state is in some doubt; see the notes after the results.", "values": {"surface_energy_J_per_m2": 1.18, "work_function_eV": 3.91, "tensile_surface_stress_averaged_over_directions_N_per_m": 0.6, "outer_atoms_move_out_from_slab_middle_A": {"Gd": -0.43}, "moment_within_spheres_of_topmost_atoms_μB": {"Gd": 7.12}, "their_moment_within_spheres_in_the_crystal_μB": {"Gd": 7.14}}, "structure": {"cell": {"a": 4.251, "c": 38.877}, "sites": [["Gd", "4e", 0, 0, 0.1104], ["Au", "2a", 0, 0, 0], ["Au", "4e", 0, 0, 0.2116], ["Au", "4e", 0, 0, 0.4249], ["Al", "4d", 0, 0.5, 0.25], ["Al", "8g", 0, 0.5, 0.0384], ["Al", "8g", 0, 0.5, 0.1746], ["Si", "4e", 0, 0, 0.3633]], "relaxed_in": "r²SCAN", "starting_structure": "a calculated one from the Open Quantum Materials Database", "slab": {"atoms": 114, "thickness_A": 11.2, "surface_cell": {"a": 4.25, "b": 44.31, "gamma": 90.0}}}, "ground_state": {"method": "r²SCAN", "program": "dft", "energy_above_hull_meV_per_atom": 17, "magnetic_order": "antiferromagnetic", "kind_of_order_is_decided_in_this_method": false}, "notes_on_the_results": {"notes": ["The cut breaks 8.5 Au–Al (2.56 to 2.60 Å), 8.5 Gd–Al (3.28 to 3.51 Å), 4.2 Gd–Au (3.30 Å), 4.2 Gd–Si (3.18 Å), 2.1 Al–Al (2.93 Å) and 2.1 Al–Si (2.59 Å) bonds per nm², besides 11.7 Al–Al (2.98 to 3.01 Å) contacts, for the two new faces together.", "The remaining notes are on the crystal's structure and ground state.", "The magnetic order is undecided, since the lowest states are too close to rank with confidence."]}, "run_times": {"this_property": ["The learned potential PET-OMat, first guess at the structure, which DFT may not use (38 atoms): 8 s on 4 vCPUs (AMD EPYC).", "The learned potential PET-OMat, screening and relaxations of candidate slabs, 5 runs: from 9 s (at most 96 atoms) to 6.8 min (at most 157 atoms, 10 faces) on 16 vCPUs (AMD EPYC), summing to 14 min.", "r²SCAN relaxation in a fixed cell, 4 runs (spin-polarised, cell with vacuum): from 71 s (38 atoms, 81 k-points, 5 steps) to 5.0 min (114 atoms, 9 k-points, 6 steps) on 16 vCPUs (AMD EPYC), summing to 13 min.", "r²SCAN single point, 8 runs (spin-polarised): from 64 s (38 atoms, 338 k-points) to 11 min (114 atoms, 26 k-points, cell with vacuum) on 16 vCPUs (AMD EPYC), summing to 31 min.", "Together these used 16 vCPU-hours.", "These runs were for 4 cuts of its faces together."]}}